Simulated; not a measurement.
{"formula": "Hf2Ta2AlC3", "space_group": "P6_3/mmc", "property": "optical response and colour of a metal", "method": {"name": "r²SCAN", "program": "dft", "known_error": "In our tests on 21 metals, its reflectance near 633 nm missed the measured one by 4 percentage points in the median, but by 19 to 28 in copper, TiN and AuAl₂, and in an earlier test by 38 in VN."}, "notes": ["The spectrum is that of independent particles, without local fields or spin–orbit coupling. The free electrons' damping isn't calculated, but taken as 0.1 eV. The transitions between bands are smeared by 0.1 eV, and their lifetimes, which would smooth peaks and dips, are left out.", "A reflectance is a flat surface's at normal incidence, and the colour is that of its mirror reflection in daylight. They and ε are means over polarisations. The film is free-standing and has that mean ε, and the sunlight is AM1.5G. The sphere is far smaller than the wavelength, and a value for a range is a mean over photon energy.", "The lowest plasmon is taken as the first energy at which ε₁ rises through zero with an ε₂ under 2, or under 5 if that zero is sharp. The strongest peak of energy loss can lie far higher. Over 8 eV ε₁ often grazes zero, so the plasmon can be many eV wide, and another zero could have counted. Its energy hasn't been tested against measurement."], "structure": {"cell": {"a": 3.19, "c": 24.406}, "sites": [["Hf", "4f", "1/3", "2/3", 0.0547], ["Ta", "4e", 0, 0, 0.1607], ["Al", "2c", "1/3", "2/3", 0.25], ["C", "2a", 0, 0, 0], ["C", "4f", "1/3", "2/3", 0.6127]], "relaxed_in": "r²SCAN", "starting_structure": "a calculated one, made by putting other elements into a structure from the Materials Project or the Crystallography Open Database and relaxing it with the learned potential PET-OMat"}, "values": {"unscreened_plasma_energy_of_free_electrons_eV": 3.18, "least_unscreened_plasma_energy_over_polarisations_eV": 1.75, "polarisation_of_plasmon_and_onset": "across c", "lowest_plasmon_eV": 21.53, "interband_onset_eV": null, "reflectance_percent": {"450 nm": 49, "550 nm": 48, "633 nm": 56, "650 nm": 57}, "permittivity_at_633_nm": {"ε1": 3.7, "ε2": 24}, "interband_ε2": {"0.5 eV": 17, "0.75 eV": 14, "1 eV": 16, "1.25 eV": 17, "1.5 eV": 27, "2 eV": 22, "3 eV": 16, "5 eV": 9.8}, "colour_CIELAB": {"L*": 76, "a*": 5, "b*": 2, "C*": 6}, "sunlight_absorbed_by_an_opaque_piece_percent": 49, "daylight_through_a_10_nm_film_percent": 24, "width_of_hyperbolic_range_eV": 0.0, "absorption_of_a_small_sphere_in_water_um2_per_um3": {"400 to 700 nm": 12, "700 to 1350 nm": 3.1}, "mean_interband_ε2_from_800_to_2500_nm": 18}, "ground_state": {"method": "r²SCAN", "program": "dft", "energy_above_hull_meV_per_atom": 8, "magnetic_order": "none"}, "notes_on_the_results": {"notes": ["The free electrons' plasma energy is 3.18 eV (3.7 across c and 1.8 along c). The plasmon is given for light polarised across c, where the crystal conducts best. That polarisation's ε₁ first rises through zero at 0.73 eV, but with an ε₂ of 13 that is too damped to count as a plasmon. The lowest zero that is sharp, or has little loss, is the plasmon at 21.53 eV.", "Up to 8 eV, the mean ε₂ of the transitions between bands has a local peak of 35 at 1.6 eV. For light polarised across c, the ε₂ of the transitions between bands is already over 1 at 0.3 eV, the lowest energy that is looked at, so no onset is given. A clear window, in which it stays under 1 just above the plasmon, is looked for only where the plasmon lies under 5 eV.", "At 633 nm, by axis, ε is 9.4 + 25i across c and −7.9 + 20i along c. Depending on the polarisation, it reflects 53% across c and 62% along c, a contrast of 9 points.", "The absorption of a small sphere of it in water has no strong, clear peak between 0.5 and 5 eV, but rises to 49 μm² per μm³ by 5 eV. The sphere's plasmon needs ε₁ near −3.5 and a small ε₂.", "From 6.47 eV to 7.51 eV, ε₁ is negative for one polarisation and positive for another, and that is the widest of several such stretches. But to count as hyperbolic it has to be larger in size than ε₂ in both, and no such range is 0.05 eV wide. Within that stretch it comes nearest at 7.12 eV, where ε is −0.69 + 7.3i across c and 1.8 + 8.9i along c."]}, "run_times": {"this_property": ["r²SCAN single point with independent-particle optics (16 atoms, 392 k-points, 202 bands, k·p interpolation between the k-points): 3.4 min on 4 vCPUs (AMD EPYC)."]}}